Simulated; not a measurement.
{"formula": "FeNbTe2", "space_group": "P2_1/c", "property": "orbital make-up of the electronic states", "method": {"name": "r²SCAN+rVV10, with Löwdin's projections of the states", "program": "our DFT code", "known_error": "In our tests on 61 crystals, our DFT code and VASP agreed within 0.05 eV on a centre and 1 point on a share nine times in ten, but another choice of orbitals often changes a share by 10 to 60% of itself, and typically moves a centre by 0.1 eV, or by 0.3 for an early metal's d and 0.7 for a metal's p."}, "notes": ["Our DFT code projects the states on free atoms' orbitals, made orthogonal by Löwdin's method, and our own script averages over energy, so counts and shares are approximate.", "A shell's centre is the mean energy of the middle 80% of its filled states, over all its element's atoms, and its marks are the means around their 10% and 90% points. Its count includes its share of the bonds, so a formally empty shell has one too.", "Energies are from the Fermi level, and states are counted down to −12 eV, or −17 for Nb 4d, Te 5s and Te 5p. A shell may have gaps between its marks, so its centre is a mean and needn't be a level. Weight in a distant band can pull a mark far out, and the centre too.", "Densities of states are of both spins, and are converged to about 5%, except beside narrow peaks and in dips. Those at the Fermi level are averaged over about 0.1 eV, so beside a steep edge they take in its tail.", "The rest of the states lies in shells that aren't named, such as most elements' outer s, or in no orbital, as between the atoms. Most metals' empty p shells aren't projected on, so their neighbours' counts and shares take in part of that weight.", "These states are calculated without spin–orbit coupling, which would split Te 5p.", "The remaining notes are on the crystal's structure and ground state.", "r²SCAN+rVV10 can give a metal moments that are too large, or that the real one lacks, and can choose the wrong order.", "r²SCAN puts the magnetic metals Cr, Fe and Co too low in energy beside many of their compounds, so this crystal's energy above the hull may be too high."], "caution": "The crystal's structure or ground state is in some doubt; see the notes after the results.", "structure": {"cell": {"a": 7.404, "b": 6.357, "c": 8.1, "beta": 92.94}, "sites": [["Fe", "4e", 0.1066, 0.1394, 0.4933], ["Nb", "4e", 0.0216, 0.5277, 0.6913], ["Te", "4e", 0.2297, 0.7514, 0.9682], ["Te", "4e", 0.3092, 0.2394, 0.7534]], "relaxed_in": "r²SCAN+rVV10", "starting_structure": "a measured one from the Crystallography Open Database"}, "values": {"filled_shells": {"Fe 3d": {"electrons_per_atom": 6.8, "centre_eV": -2.73, "lower_mark_eV": -4.6, "upper_mark_eV": -0.8}, "Nb 4d": {"electrons_per_atom": 4.4, "centre_eV": -2.54, "lower_mark_eV": -6.5, "upper_mark_eV": -0.5}, "Te 5s": {"electrons_per_atom": 1.8, "centre_eV": -11.78, "lower_mark_eV": -12.6, "upper_mark_eV": -7.3}, "Te 5p": {"electrons_per_atom": 4.3, "centre_eV": -3.49, "lower_mark_eV": -5.5, "upper_mark_eV": -1.3}}, "states_at_the_fermi_level_per_eV_per_atom": 0.27, "mean_states_per_eV_per_atom_in_ranges_from_the_fermi_level": {"−1.5 to 0 eV": 0.68, "−0.3 to 0 eV": 0.4, "0 to 0.3 eV": 0.38, "0 to 1.5 eV": 0.68}, "shares_at_the_fermi_level_percent": {"Nb 4d": 54, "Fe 3d": 22, "Te 5p": 18, "Te 5s": 1, "the rest": 5}, "states_at_the_fermi_level_per_eV_per_atom_of_its_element": {"Fe 3d": 0.24, "Nb 4d": 0.58, "Te 5s": 0.003, "Te 5p": 0.099}}, "ground_state": {"method": "r²SCAN+rVV10", "program": "our DFT code", "energy_above_hull_meV_per_atom": 50, "magnetic_order": "ferrimagnetic", "kind_of_order_is_decided_in_this_method": false}, "notes_on_the_results": {"notes": ["Within 1.5 eV of the Fermi level the density of states, per eV and atom and averaged over about 0.1 eV, is highest (1.01) at +1.40 eV. Within 1.5 eV of the Fermi level it is lowest (0.27) at the Fermi level.", "The remaining notes are on the crystal's structure and ground state.", "The magnetic order is undecided, since the lowest states are too close to rank with confidence."]}, "run_times": {"this_property": ["Our DFT code, r²SCAN+rVV10 single point with density of states (16 atoms, 150 k-points, 792-point k-mesh for the density of states, spin-polarised): 3.9 min on 16 vCPUs (AMD EPYC)."]}}